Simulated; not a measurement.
{"film": "amorphous In₂O₃", "defect": "one added H", "method": "Plane-wave PAW DFT in VASP 6.6.1, with the potentials In_d, Ga_d_GW, Zn, O and H, at 450 eV, in a periodic amorphous cell of about 72 metal atoms, made self-consistent at the one k-point (¼, ¼, ¼). Each run begins with a rough one in PBEsol, which in a charged cell gives a BRMIX warning, as it starts from neutral atoms. Every run is a single point at a structure that r²SCAN relaxed in our DFT code, in a cell that a learned potential had quenched. A defect's structure is a minimum from a search about one site. It needn't be the lowest there, nor its charge the stable one. The cell has one defect for about 100 O, and a uniform background cancels any charge. Its O are matched to the perfect film's by the least movement, which also names any vacant site, and a distance from the defect is from the nearest of that site and its H. r²SCAN and LAK are meta-GGAs, and HSE06 is a screened hybrid. A quadrupole coupling, as NMR sees it, is C_Q = eQV_zz/h, where V_zz is the largest principal value in size of the electric field gradient at the nucleus, with the atoms at rest and no spin. η is that tensor's asymmetry, from 0 to 1, and near 1 the sign of C_Q means little. Q is 2.85783 for ²H, −25.58 for ¹⁷O, 772 for ¹¹⁵In, 107 for ⁷¹Ga and 122 for ⁶⁷Zn, in mb (Pyykkö, Mol. Phys. 116, 1328, 2018), the last good to 8%. The cores are frozen, so their polarisation is left out. The atoms described are any H, any hydroxyl's O, the nearest metal to any H on metal and, where electrons are trapped, the nearby metal or pair of metals whose spheres gain most s electrons in r²SCAN. Beside an H, those must also match the metals that hold the electrons in our DFT code. If that leaves no O or no metal, the most changed one is added, which is that within 4 Å whose 1s level the defect moves most, up or down. In, Ga and Zn count as bonded to O within 2.65, 2.35 and 2.5 Å, and to H within 2.45, 2.2 and 2.25, and H to O within 1.3.", "film's_making": "The film is modelled by 7 cubic, periodic and stoichiometric cells of 180 atoms, with no surface and no hydrogen of their own. A learned potential cooled each from a melt, at 30 K/ps from 1,900 to 700 K, at no pressure. Most compositions were cooled more slowly, but those like this one then tend to crystallise. 5 more of this film's cells were dropped for beginning to crystallise. r²SCAN relaxed the cells to zero pressure, though a cube keeps a shear stress of about 1 GPa, and aged them: it put a vacancy (neutral, and +2) or a proton at each O, or a hydride beside each metal atom, relaxed, undid that and relaxed again, and kept any form that was over 0.04 eV lower with no O–O or metal–metal bond. A wider search can still find lower ones. A sputtered or ALD film isn't made so, and its structure may differ.", "known_errors": "Against PySCF's r²SCAN with all electrons in 11 small molecules, the gradients at In, Ga and Zn were on average 10 to 12% too small with the usual potentials, and 2 to 4% with semicore ones, which free the next s and p shells. With either they were about 4% too small at O, and 3% too large at H. In four cells of amorphous InGaZnO₄, semicore potentials raised In's by 10%, Ga's by 9% and Zn's by 4%. No value here is corrected for that. In five defects' cells with the usual potentials, a cutoff of 600 eV or four k-points moved an element's in r²SCAN by under 1% on average. No larger cell was tried, and no second code has repeated a film.", "lab_check": "Against seven measured couplings of Zn, Ga and O in crystalline oxides and hydroxides, r²SCAN's median miss was 20%, which misses our bar of 15%, LAK's 20% and HSE06's 18%. r²SCAN's were 20 to 26% too small at three Ga, 43% at the one Zn, and up to 17% too large at three O. With semicore potentials, which we tried afterwards, its median miss was 18%. We found none at In or H, or in a film.", "series": "Quadrupole couplings: added H atoms in amorphous In₂O₃", "cell": {"name": "cell 4, site 143", "atoms_with_no_defect": "In72 O108", "side_Å": 13.44, "film's_density_g/cm³": 6.77}, "charge": "−1", "hydrogen_is": "H on metal", "atoms_within_4_Å_of_the_defect_or_described_below,_by_their_numbers_in_this_cell,_xyz_in_Å": "H 180: 0.00 0.00 0.00; In 24: -0.71 -1.66 0.45; In 27: 1.12 1.46 0.29; O 122: -0.92 2.17 -0.43; O 81: 2.31 -0.13 1.06; O 74: -2.53 -0.46 0.74; In 60: -1.80 1.34 1.46; O 168: -1.69 -1.03 -1.80; O 161: 0.98 -2.43 -0.62; In 35: -1.35 1.00 -2.14; O 112: 0.07 1.97 2.18; O 143: -0.13 -1.99 2.55; In 8: 2.97 -1.69 -0.35; O 73: 1.96 2.50 -1.42; O 138: 2.80 -0.52 -2.14; O 98: 0.09 1.09 -3.53; In 32: 2.07 -1.41 2.89; O 85: -1.54 -3.53 0.27; O 162: -1.71 0.54 3.48; O 142: 2.61 2.56 1.53", "about_this_form": ["This form came from a search for H on metal, which usually isn't the lowest at this charge: in r²SCAN a hydroxyl beside a metal–metal bond is often lower.", "The film doesn't go back once this defect is undone, so its changes include a lasting rearrangement."], "nuclei": [{"nucleus": "²H of atom 180", "is": "an H on metal", "neighbours_(and_how_many_O_each_metal_has)": "In at 1.86 Å (5 O), In at 1.87 Å (5 O); nearest O at 2.40 and 2.54 Å", "C_Q_MHz": {"r²SCAN": 0.072, "LAK": 0.075, "HSE06": 0.074}, "η": {"r²SCAN": 0.09, "LAK": 0.1, "HSE06": 0.09}}, {"nucleus": "¹⁷O of atom 168", "is": "the most changed O within 4 Å", "neighbours_(and_how_many_O_each_metal_has)": "In at 2.09 Å (4 O), In at 2.12 Å (5 O), In at 2.20 Å (7 O), In at 2.54 Å (5 O)", "from_the_defect_Å": 2.68, "in_the_perfect_film": "In at 2.10 Å (5 O), In at 2.15 Å (5 O), In at 2.19 Å (7 O), In at 2.38 Å (6 O)", "moved_from_there_Å": 0.07, "in_the_perfect_film_in_r²SCAN": {"C_Q_MHz": -1.4, "η": 0.8}, "C_Q_MHz": {"r²SCAN": 2.06, "LAK": 1.93, "HSE06": 2.19}, "η": {"r²SCAN": 0.47, "LAK": 0.42, "HSE06": 0.49}}, {"nucleus": "¹¹⁵In of atom 24", "is": "the nearest metal to an H on metal", "neighbours": "O at 2.05, 2.14, 2.19, 2.20 and 2.54 Å; H at 1.86 Å; nearest metal In at 3.13 Å", "from_the_defect_Å": 1.86, "in_the_perfect_film": "O at 2.10, 2.11, 2.17, 2.25, 2.36 and 2.38 Å; nearest metal In at 3.13 Å", "moved_from_there_Å": 0.17, "in_the_perfect_film_in_r²SCAN": {"C_Q_MHz": -146, "η": 0.99}, "C_Q_MHz": {"r²SCAN": 221, "LAK": 220, "HSE06": 231}, "η": {"r²SCAN": 0.93, "LAK": 0.93, "HSE06": 0.89}}], "other_atoms_within_4_Å": {"columns": "the atom (and its neighbours), its distance from the defect in Å, C_Q in MHz in the perfect film in r²SCAN, the same here in r²SCAN, LAK and HSE06, and η here in r²SCAN", "rows": ["In 27 (5 O and 1 H, was 5 O) 1.87 -239 152 151 158 0.45", "O 122 (In4) 2.40 1.87 -1.46 -1.41 -1.54 0.75", "O 81 (In4) 2.54 -1.85 -2.30 -2.28 -2.35 0.41", "O 74 (In4) 2.67 3.89 3.67 3.43 3.86 0.28", "In 60 (5 O) 2.68 152 192 191 201 0.01", "O 161 (In3) 2.69 5.53 5.20 4.76 5.50 0.54", "In 35 (4 O, was 5 O) 2.72 -258 278 276 291 0.94", "O 112 (In4) 2.94 1.88 1.72 -1.53 1.94 0.98", "O 143 (In4, was In3) 3.24 2.94 -2.19 -2.08 -2.31 0.83", "In 8 (6 O) 3.44 -156 -145 -145 -151 0.75", "O 73 (In4) 3.48 -2.79 -2.69 -2.57 -2.79 0.57", "O 138 (In4) 3.56 2.65 2.70 2.52 2.80 0.60", "O 98 (In4) 3.69 2.33 2.97 2.76 3.14 0.78", "In 32 (6 O) 3.83 -208 247 245 258 0.89", "O 85 (In3) 3.86 4.59 4.59 4.23 4.90 0.46", "O 162 (In4) 3.91 -1.18 -1.50 -1.47 -1.54 0.43", "O 142 (In4) 3.96 -2.35 -2.20 -2.15 -2.27 0.48"]}, "run_times": ["r²SCAN ground state, with core levels and field gradients, in VASP, 2 runs (180 to 181 atoms): 711 to 721 s each on 16 vCPUs (AMD EPYC).", "LAK ground state, with core levels and field gradients, in VASP (181 atoms): 808 s on 16 vCPUs (Intel Xeon).", "HSE06 ground state, with core levels and field gradients, in VASP (181 atoms): 3,671 s on 16 vCPUs (AMD EPYC)."]}